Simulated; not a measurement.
{"formula": "TaNiRuZn", "space_group": "F-43m", "property": "optical response and colour of a metal", "method": {"name": "r²SCAN", "program": "dft", "known_error": "In our tests on 21 metals, its reflectance near 633 nm missed the measured one by 4 percentage points in the median, but by 19 to 28 in copper, TiN and AuAl₂, and in an earlier test by 38 in VN."}, "notes": ["The spectrum is that of independent particles, without local fields or spin–orbit coupling. The free electrons' damping isn't calculated, but taken as 0.1 eV. The transitions between bands are smeared by 0.1 eV, and their lifetimes, which would smooth peaks and dips, are left out.", "A reflectance is a flat surface's at normal incidence, and the colour is that of its mirror reflection in daylight. They and ε are means over polarisations. The film is free-standing and has that mean ε, and the sunlight is AM1.5G. The sphere is far smaller than the wavelength, and a value for a range is a mean over photon energy.", "These are the figures of the magnetic order that is given, and can change much with that order. The plasma energy and colour can be far off if the moments are false.", "The lowest plasmon is taken as the first energy at which ε₁ rises through zero with an ε₂ under 2, or under 5 if that zero is sharp. The strongest peak of energy loss can lie far higher. Over 8 eV ε₁ often grazes zero, so the plasmon can be many eV wide, and another zero could have counted. Its energy hasn't been tested against measurement."], "caution": "The crystal's structure or ground state is in some doubt; see the notes after the results.", "structure": {"cell": {"a": 6.048}, "sites": [["Ta", "4a", 0, 0, 0], ["Ni", "4c", 0.25, 0.25, 0.25], ["Ru", "4d", 0.75, 0.75, 0.75], ["Zn", "4b", 0.5, 0.5, 0.5]], "relaxed_in": "r²SCAN", "starting_structure": "a calculated one from the Open Quantum Materials Database"}, "values": {"unscreened_plasma_energy_of_free_electrons_eV": 4.21, "lowest_plasmon_eV": 16.18, "interband_onset_eV": null, "reflectance_percent": {"450 nm": 51, "550 nm": 51, "633 nm": 54, "650 nm": 53}, "permittivity_at_633_nm": {"ε1": 11, "ε2": 26}, "interband_ε2": {"0.5 eV": 53, "0.75 eV": 29, "1 eV": 9.1, "1.25 eV": 16, "1.5 eV": 26, "2 eV": 26, "3 eV": 17, "5 eV": 10}, "colour_CIELAB": {"L*": 77, "a*": 2, "b*": 1, "C*": 2}, "sunlight_absorbed_by_an_opaque_piece_percent": 46, "daylight_through_a_10_nm_film_percent": 19, "absorption_of_a_small_sphere_in_water_um2_per_um3": {"400 to 700 nm": 10, "700 to 1350 nm": 4.8}, "mean_interband_ε2_from_800_to_2500_nm": 24}, "ground_state": {"method": "r²SCAN", "program": "dft", "energy_above_hull_meV_per_atom": 83, "magnetic_order": "ferromagnetic", "kind_of_order_is_decided_in_this_method": false}, "notes_on_the_results": {"notes": ["The mean ε₁ first rises through zero at 0.99 eV, but with an ε₂ of 11 that is too damped to count as a plasmon. The lowest zero that is sharp, or has little loss, is the plasmon at 16.18 eV.", "Up to 8 eV, the mean ε₂ of the transitions between bands has local peaks of 26 at 1.6 eV and 25 at 4.0 eV. It is already over 1 at 0.3 eV, the lowest energy that is looked at, so no onset is given. A clear window, in which it stays under 1 just above the plasmon, is looked for only where the plasmon lies under 5 eV.", "Between 0.5 and 5 eV, a small sphere of it in water absorbs with its most prominent peak at 0.97 eV, where its cross-section for each volume is 9.2 μm² per μm³ and ε is −2.6 + 11i. By 5 eV that cross-section has risen further, to 52. The sphere's plasmon needs ε₁ near −3.5 and a small ε₂.", "The remaining notes are on the crystal's structure and ground state.", "The magnetic order is undecided, since the lowest states are too close to rank with confidence. DFT often gives a metal weak moments that the real one lacks, so this one's may not be real."]}, "run_times": {"this_property": ["r²SCAN single point with independent-particle optics (4 atoms, 16×16×16 k-mesh, 64 bands, k·p interpolation between the k-points, spin-polarised): 2.0 min on 4 vCPUs (Intel Xeon)."]}}